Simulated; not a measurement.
{"formula": "Tl3Y3PaS8", "space_group": "R-3m", "property": "Bader charges", "method": {"name": "r²SCAN+rVV10, with Bader's analysis of the density", "program": "our DFT code", "known_error": "In our tests on over 100 crystals, our DFT code's and VASP's mean charges of an element differed by 0.01 e in the median, and by about 0.3 e at most, in perchlorates, where our DFT code's match a calculation with all the electrons."}, "notes": ["Sites are numbered by element in the order of the structure's list, and are given only where an element's atoms differ by 0.05 e or more.", "A Bader charge is not an oxidation state: in a salt it's usually smaller, and in an alloy it also counts how the atoms share the space.", "Our own script averages the atoms' charges, and gives any maximum of the density on a bond between two like atoms of a non-metal or metalloid to those atoms.", "The values leave out spin–orbit coupling.", "The remaining notes are on the crystal's structure and ground state.", "Few compounds of Pa have been made, so a missing competing phase is likelier than usual.", "A partly filled 5f shell has several states in r²SCAN, and a calculation can end in one that is up to 0.1 eV per atom above the lowest, with another gap and another ranking of the magnetic orders.", "r²SCAN puts the filled 5f levels of protactinium too high and the empty ones too low, so the real gap may be much wider than r²SCAN's.", "The ground state's band edges weren't searched for again with spin–orbit coupling, so its gap with that may be too wide. The ground state's two gaps alone don't show whether spin–orbit coupling has inverted the bands.", "With spin–orbit coupling a gap in r²SCAN+rVV10 is usually too narrow, unless the bands are inverted, so it needn't be nearer the real one than the gap without.", "r²SCAN+rVV10 can choose the wrong magnetic order, or give one to a crystal that really has none."], "caution": "The crystal's structure or ground state is in some doubt; see the notes after the results.", "values": {"mean_charges_e": {"Tl": 0.63, "Y": 2.02, "Pa": 2.22, "S": -1.27}, "charges_of_unlike_sites_e": {"S1": -1.32, "S2": -1.26}, "mean_basin_volumes_Å3": {"Tl": 31.0, "Y": 14.5, "Pa": 19.9, "S": 31.2}}, "structure": {"cell": {"a": 8.011, "c": 22.397}, "sites": [["Tl", "9d", 0.5, 0, 0.5], ["Y", "9e", 0.5, 0, 0], ["Pa", "3a", 0, 0, 0], ["S", "6c", 0, 0, 0.2673], ["S", "18h", 0.1659, 0.8341, 0.0661]], "relaxed_in": "r²SCAN+rVV10", "starting_structure": "a calculated one from the Alexandria database"}, "ground_state": {"method": "r²SCAN+rVV10", "program": "our DFT code", "energy_above_hull_meV_per_atom": 30, "magnetic_order": "antiferromagnetic", "kind_of_order_is_decided_in_this_method": false}, "notes_on_the_results": {"notes": ["The basins leave out 2% of the cell, where the density is under 0.001 electrons per bohr³.", "The remaining notes are on the crystal's structure and ground state.", "The ground state's moments on protactinium are the spins alone, without the orbital moments that spin–orbit coupling brings. The real moments on protactinium, and their order, may be quite different, or they may vanish.", "The magnetic order is undecided, since the lowest states are too close to rank with confidence. The spins lie 8.0 Å or more apart and hardly couple, so they would be paramagnetic at all but the lowest temperatures.", "The gap depends on the order: in r²SCAN+rVV10 and on the same k-points, another state, with a net moment of 1.0 μB per formula unit, has a gap that is 0.06 eV narrower."]}, "run_times": {"this_property": ["Our DFT code, r²SCAN+rVV10 single point with Bader charges (30 atoms, 64 k-points, spin-polarised): 2.8 min on 16 vCPUs (Intel Xeon)."]}}